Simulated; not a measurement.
{"formula": "MgTaZn2", "space_group": "P4/mmm", "property": "optical response and colour of a metal", "method": {"name": "r²SCAN", "program": "dft", "known_error": "In our tests on 21 metals, its reflectance near 633 nm missed the measured one by 4 percentage points in the median, but by 19 to 28 in copper, TiN and AuAl₂, and in an earlier test by 38 in VN."}, "notes": ["The spectrum is that of independent particles, without local fields or spin–orbit coupling. The free electrons' damping isn't calculated, but taken as 0.1 eV. The transitions between bands are smeared by 0.1 eV, and their lifetimes, which would smooth peaks and dips, are left out.", "A reflectance is a flat surface's at normal incidence, and the colour is that of its mirror reflection in daylight. They and ε are means over polarisations. The film is free-standing and has that mean ε, and the sunlight is AM1.5G. The sphere is far smaller than the wavelength, and a value for a range is a mean over photon energy. The dip is the lowest clear local minimum from 390 to 750 nm, and its place is only rough.", "The lowest plasmon is taken as the first energy at which ε₁ rises through zero with an ε₂ under 2, or under 5 if that zero is sharp. The strongest peak of energy loss can lie far higher. Over 8 eV ε₁ often grazes zero, so the plasmon can be many eV wide, and another zero could have counted. Its energy hasn't been tested against measurement."], "structure": {"cell": {"a": 2.93, "c": 7.511}, "sites": [["Mg", "1a", 0, 0, 0], ["Ta", "1b", 0, 0, 0.5], ["Zn", "2h", 0.5, 0.5, 0.2504]], "relaxed_in": "r²SCAN", "starting_structure": "a calculated one from the Alexandria database"}, "values": {"unscreened_plasma_energy_of_free_electrons_eV": 4.63, "least_unscreened_plasma_energy_over_polarisations_eV": 3.55, "polarisation_of_plasmon_and_onset": "across c", "lowest_plasmon_eV": 15.45, "interband_onset_eV": null, "reflectance_percent": {"450 nm": 56, "550 nm": 49, "633 nm": 50, "650 nm": 51}, "permittivity_at_633_nm": {"ε1": 4.7, "ε2": 20}, "dip_in_reflectance": {"wavelength_nm": 580, "reflectance_percent": 49}, "interband_ε2": {"0.5 eV": 53, "0.75 eV": 40, "1 eV": 34, "1.25 eV": 26, "1.5 eV": 22, "2 eV": 19, "3 eV": 24, "5 eV": 8.5}, "colour_CIELAB": {"L*": 76, "a*": 2, "b*": -6, "C*": 6}, "sunlight_absorbed_by_an_opaque_piece_percent": 42, "daylight_through_a_10_nm_film_percent": 21, "width_of_hyperbolic_range_eV": 0.0, "absorption_of_a_small_sphere_in_water_um2_per_um3": {"400 to 700 nm": 10, "700 to 1350 nm": 5.5}, "mean_interband_ε2_from_800_to_2500_nm": 34}, "ground_state": {"method": "r²SCAN", "program": "dft", "energy_above_hull_meV_per_atom": 95, "magnetic_order": "none"}, "notes_on_the_results": {"notes": ["The free electrons' plasma energy is 4.63 eV (5.1 across c and 3.5 along c). The plasmon is given for light polarised across c, where the crystal conducts best. That polarisation's ε₁ first rises through zero at 1.74 eV, but with an ε₂ of 18 that is too damped to count as a plasmon. The lowest zero that is sharp, or has little loss, is the plasmon at 15.45 eV.", "Up to 8 eV, the mean ε₂ of the transitions between bands has a local peak of 28 at 2.8 eV. For light polarised across c, the ε₂ of the transitions between bands is already over 1 at 0.3 eV, the lowest energy that is looked at, so no onset is given. A clear window, in which it stays under 1 just above the plasmon, is looked for only where the plasmon lies under 5 eV.", "At 633 nm, depending on the polarisation, it reflects 48% across c and 54% along c, a contrast of 6 points.", "The absorption of a small sphere of it in water has no strong, clear peak between 0.5 and 5 eV, but rises to 47 μm² per μm³ by 5 eV. The sphere's plasmon needs ε₁ near −3.5 and a small ε₂.", "From 0.63 eV to 1.74 eV, ε₁ is negative for one polarisation and positive for another, and that is the widest of several such stretches. But to count as hyperbolic it has to be larger in size than ε₂ in both, and no such range is 0.05 eV wide. Within that stretch it comes nearest at 1.41 eV, where ε is −4.8 + 22i across c and 5.8 + 26i along c."]}, "run_times": {"this_property": ["r²SCAN single point with independent-particle optics (4 atoms, 968 k-points, 484-point k-mesh for the optics, 50 bands, k·p interpolation between the k-points): 43 s on 4 vCPUs (Intel Xeon)."]}}